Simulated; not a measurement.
{"formula": "Pd8InGa2", "space_group": "Immm", "property": "optical response and colour of a metal", "method": {"name": "r²SCAN", "program": "dft", "known_error": "In our tests on 21 metals, its reflectance near 633 nm missed the measured one by 4 percentage points in the median, but by 19 to 28 in copper, TiN and AuAl₂, and in an earlier test by 38 in VN."}, "notes": ["The spectrum is that of independent particles, without local fields or spin–orbit coupling. The free electrons' damping isn't calculated, but taken as 0.1 eV. The transitions between bands are smeared by 0.1 eV, and their lifetimes, which would smooth peaks and dips, are left out.", "A reflectance is a flat surface's at normal incidence, and the colour is that of its mirror reflection in daylight. They and ε are means over polarisations. The film is free-standing and has that mean ε, and the sunlight is AM1.5G. The sphere is far smaller than the wavelength, and a value for a range is a mean over photon energy.", "The lowest plasmon is taken as the first energy at which ε₁ rises through zero with an ε₂ under 2, or under 5 if that zero is sharp."], "structure": {"cell": {"a": 4.069, "b": 6.884, "c": 12.197}, "sites": [["Pd", "4g", 0, 0.3027, 0], ["Pd", "4i", 0, 0, 0.1509], ["Pd", "8l", 0, 0.2215, 0.3358], ["In", "2b", 0, 0.5, 0.5], ["Ga", "4j", 0.5, 0, 0.3148]], "relaxed_in": "r²SCAN", "starting_structure": "a calculated one from the Alexandria database"}, "values": {"unscreened_plasma_energy_of_free_electrons_eV": 4.96, "least_unscreened_plasma_energy_over_polarisations_eV": 4.68, "polarisation_of_plasmon_and_onset": "none, as they are those of the mean ε", "lowest_plasmon_eV": null, "interband_onset_eV": null, "reflectance_percent": {"450 nm": 60, "550 nm": 63, "633 nm": 62, "650 nm": 61}, "permittivity_at_633_nm": {"ε1": -6.5, "ε2": 22}, "interband_ε2": {"0.5 eV": 73, "0.75 eV": 37, "1 eV": 28, "1.25 eV": 31, "1.5 eV": 26, "2 eV": 21, "3 eV": 9.6, "5 eV": 4.9}, "plasmonic_quality_−ε1/ε2_at_633_nm": 0.29, "colour_CIELAB": {"L*": 83, "a*": -2, "b*": 2, "C*": 3}, "sunlight_absorbed_by_an_opaque_piece_percent": 35, "daylight_through_a_10_nm_film_percent": 22, "width_of_hyperbolic_range_eV": 0.0, "absorption_of_a_small_sphere_in_water_um2_per_um3": {"400 to 700 nm": 18, "700 to 1350 nm": 4.9}, "mean_interband_ε2_from_800_to_2500_nm": 35}, "ground_state": {"method": "r²SCAN", "program": "dft", "energy_above_hull_meV_per_atom": 36, "magnetic_order": "none"}, "notes_on_the_results": {"notes": ["The free electrons' plasma energy is 4.96 eV (5.1 along a, 5.1 along b and 4.7 along c). The mean ε₁ first rises through zero at 5.79 eV, but with an ε₂ of 4.4 that is too damped to count as a plasmon. With such a loss a zero counts only if its width is under a fifth of its energy, and this one's width is more than that energy. The mean ε has no plasmon up to 24 eV.", "The mean ε₂ of the transitions between bands is already over 1 at 0.3 eV, the lowest energy that is looked at, so no onset is given.", "At 633 nm, depending on the polarisation, it reflects 59% along a, 63% along b and 62% along c, a contrast of 4 points.", "The absorption of a small sphere of it in water has no strong, clear peak between 0.5 and 5 eV, but rises to 74 μm² per μm³ by 5 eV. The sphere's plasmon needs ε₁ near −3.5 and a small ε₂.", "From 4.94 eV to 6.81 eV, ε₁ is negative for one polarisation and positive for another. But to count as hyperbolic it has to be larger in size than ε₂ in both, and no such range is 0.05 eV wide. Within that stretch it comes nearest at 6.08 eV, where ε is −0.35 + 4.4i along a, 0.34 + 4.5i along b and 0.11 + 4.3i along c."]}, "run_times": {"this_property": ["r²SCAN single point with independent-particle optics (11 atoms, 432 k-points, 185 bands, k·p interpolation between the k-points): 5.0 min on 4 vCPUs (Intel Xeon)."]}}